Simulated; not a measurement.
{"formula": "CuNi2GeO6", "space_group": "R3", "property": "magnetic ground state among collinear orders", "method": {"name": "r²SCAN+U (U = 2.4 eV on Ni)", "program": "dft", "known_error": "On oxides and halides with a U in our tests, it told rightly whether a magnet has a net moment or is an antiferromagnet in 158 of 184, missed measured ordered moments by 0.3 μB on average, and gave an order to 10 of 11 that really have none. Its competing phases and elements may have used any of our builds. Put on one zero, their energies agreed within 0.13 meV per atom in nine of ten, but about one magnetic run in fifty ended in another state."}, "notes": ["The moments are spins alone, and a site's is that within a sphere whose radius is about 0.4 of its atom's shortest bond.", "A label such as Ni1 counts that element's sites, in the structure's order.", "The polarisation is averaged over about 0.1 eV.", "r²SCAN binds monovalent Cu in oxides too weakly against divalent Cu and the metal, by about 0.1 eV for each Cu atom in our test against measurement. So it makes Cu₂O unstable against CuO and Cu, though the real one is stable."], "caution": "Some of these results are doubtful; see the notes after them.", "values": {"magnetic_order": "ferrimagnetic", "kind_of_order_is_decided_in_this_method": true, "net_moment_μB_per_formula_unit": 1.0, "magnetisation_T": 0.12, "site_moments_μB": {"Cu": -0.94, "Ni1": 1.26, "Ni2": 1.49, "O1": -0.1, "O2": -0.2}, "spin_polarisation_at_fermi_level_percent": 100, "whole_band_gap_of_the_insulating_spin_eV": 3.45, "list_of_orders": [{"order": "the ground state's order (spins opposed in all of the Cu–Ni1 pairs at 2.68 Å, all of the Cu–Ni2 pairs at 2.89 Å, all of the Cu–Ni1 pairs at 3.37 Å and none of the Ni1–Ni2 pairs at 3.66 Å)", "energy_meV_per_magnetic_atom": -63}, {"order": "parallel spins", "energy_meV_per_magnetic_atom": 0}, {"order": "spins opposed in none of the Cu–Ni1 pairs at 2.68 Å, none of the Cu–Ni2 pairs at 2.89 Å, all of the Cu–Ni1 pairs at 3.37 Å and all of the Ni1–Ni2 pairs at 3.66 Å", "energy_meV_per_magnetic_atom": 1.5}]}, "structure": {"cell": {"a": 4.931, "c": 13.428}, "sites": [["Cu", "3a", 0, 0, 0], ["Ni", "3a", 0, 0, 0.1996], ["Ni", "3a", 0, 0, 0.7046], ["Ge", "3a", 0, 0, 0.5034], ["O", "9b", 0.0145, 0.3644, 0.7732], ["O", "9b", 0.0351, 0.6683, 0.2673]], "relaxed_in": "r²SCAN+U (U = 2.4 eV on Ni)", "starting_structure": "a calculated one from the Alexandria database"}, "ground_state": {"method": "r²SCAN+U", "program": "dft", "energy_above_hull_meV_per_atom": 84}, "notes_on_the_results": {"notes": ["By their coarse meshes of k-points, the list's energies can be several meV off.", "The crystal's relaxation began in space group P1 with 10 atoms in the primitive cell, and ended within 0.03 Å of the higher symmetry of space group R3.", "Spins are opposed in all of the Cu–Ni1 pairs at 2.68 Å and in all of the Cu–Ni2 pairs at 2.89 Å.", "This is the lowest state found from 29 collinear starts. The list's distances and energies, per Cu or Ni atom, are from rougher runs with fewer k-points, on one structure close to the final one. With the two compared states relaxed and with the full k-points, this state lies 53 meV per Cu or Ni atom below parallel spins. The list leaves out further states, from +21 up.", "The electrons with a U may settle in several states, and this is the lowest that a search found in this cell.", "It is a half-metal, with its gap in the minority spin.", "The crystal comes out as a metal with its U, which suits insulators: a U favours moments, and an order of charges or orbitals that would open a gap can be missed."]}}